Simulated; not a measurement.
{"formula": "NaCl", "space_group": "Fm-3m", "property": "sound speeds, the Debye temperature, and rough estimates of the thermal conductivity", "method": {"name": "Christoffel's equation for sound, starting from the crystal as relaxed in MS2", "program": "VASP 6.6.1", "run_in": "MS2", "by_quantity": ["Debye temperature, longitudinal speed of sound, transverse speed of sound: MS2, from the elastic constants"], "in_general": "The elastic constants, from strained cells in the ground state's own method, give the speeds and the Debye temperature. Cahill's model gives the conductivity of a glass, and Slack's formula a rough one for the crystal, with no scattering calculated and the anharmonicity guessed from Poisson's ratio. In our test on 51 measured crystals, with r²SCAN's elastic constants, Slack's was typically off by a factor of 2.6, either way. The ground state's own program gives the stresses. Our own scripts fit the elastic constants to them, and apply the published formulas.", "as_run": ["VASP left the PAW compensation charge out of the functional (LNOAUGXC), except in each run's rough start in PBEsol.", "The strained cells have a finer grid for the orbitals than the relaxation had (PREC = Accurate)."]}, "values": {"longitudinal_sound_speed_of_a_polycrystal_in_km/s": 4.75, "shear_sound_speed_of_a_polycrystal_in_km/s": 2.75, "Debye_mean_of_the_sound_speeds_in_km/s": 3.03, "highest_sound_speed_in_any_direction_in_km/s": 5.13, "lowest_sound_speed_in_any_direction_in_km/s": 2.47, "acoustic_impedance_of_a_polycrystal_in_MRayl": 10.5, "Debye_temperature_from_the_elastic_constants_in_K": 322, "least_lattice_thermal_conductivity_at_300_K_by_Cahill's_model_in_W/(m_K)": 0.67, "lattice_thermal_conductivity_at_300_K_by_Slack's_formula_in_W/(m_K)": 8.2}, "structure": {"cell": {"a": 5.587}, "sites": [["Na", "4a", 0, 0, 0], ["Cl", "4b", 0.5, 0.5, 0.5]], "relaxed_in": "MS2", "starting_structure": "a measured one from the Crystallography Open Database"}, "notes_on_the_results": {"notes": ["Sound, from the elastic constants by VASP's MS2: in a polycrystal 4.75 km/s lengthwise and 2.75 in shear, from a bulk modulus of 27.6 GPa, a shear modulus of 16.6 GPa and a density of 2.20 g/cm³. Its acoustic impedance is 10.5 MRayl.", "The three waves' speeds in km/s are 5.13, 2.47 and 2.47 along a. Over all directions they range from 2.47 to 5.13.", "Debye temperature: 322 K, from a mean speed of 3.03 km/s, which is over the single crystal's directions and weights the slowest waves most.", "Cahill's model gives 0.67 W/(m K) at 300 K for the conductivity that its lattice would have as a glass, which is roughly the least that it could have.", "Slack's formula gives 8.2 W/(m K) at 300 K, for 2 atoms in the primitive cell and a Grüneisen parameter of 1.49, which is only guessed from Poisson's ratio, 0.25. No scattering of phonons was calculated.", "VASP left the PAW compensation charge out of the functional (LNOAUGXC), except in each run's rough start in PBEsol. The crystal was first relaxed again with that setting, which made its volume 1.0% larger. This calculation doesn't test the error that LNOAUGXC itself brings.", "The strained cells have a finer grid for the orbitals than the relaxation had (PREC = Accurate).", "Each strained cell's stress is from a further run on its relaxed atoms, which was restarted until that stress changed by under 0.004 GPa."]}, "run_times": {"this_calculation": ["VASP, MS2 single point for the elastic constants, 4 runs (2 atoms): from 30 s (5×5×5 k-mesh, light settings) to 4.2 min (432 k-points, restarted until its stress was steady) on 4 vCPUs, summing to 8.8 min.", "The learned potential PET-OMat, finite-difference Hessian to precondition DFT's relaxation for the elastic constants, 3 runs (2 atoms): 1 to 12 s each on 4 vCPUs (AMD EPYC), summing to 15 s.", "VASP, MS2 relaxation for the elastic constants (2 atoms, 5×5×5 k-mesh, 3 steps): 2.1 min on 4 vCPUs (AMD EPYC).", "VASP, MS2 relaxation in a fixed cell for the elastic constants, 2 runs (2 atoms, 432 k-points, 1 step): 87 s to 2.1 min each on 4 vCPUs (Intel Xeon).", "Together these used 59 vCPU-minutes."]}}